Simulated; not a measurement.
{"formula": "C8H12CdN10O2", "space_group": "Cc", "property": "orbital make-up of the electronic states", "method": {"name": "r²SCAN+rVV10, with Löwdin's projections of the states", "program": "our DFT code", "known_error": "In our tests on 61 crystals, our DFT code and VASP agreed within 0.05 eV on a centre and 1 point on a share nine times in ten, but another choice of orbitals often changes a share by 10 to 60% of itself, and typically moves a centre by 0.1 eV, or by 0.3 for an early metal's d and 0.7 for a metal's p."}, "notes": ["Our DFT code projects the states on free atoms' orbitals, made orthogonal by Löwdin's method, and our own script averages over energy, so counts and shares are approximate.", "A shell's centre is the mean energy of the middle 80% of its filled states, over all its element's atoms, and its marks are the means around their 10% and 90% points. Its count includes its share of the bonds, so a formally empty shell has one too.", "In our tests against measurement (in arXiv:1505.05245 and arXiv:2007.11150), r²SCAN put the d states of Zn and Cd 1.6 to 3.2 eV too high.", "Energies are from the valence-band top, and states are counted down to −12 eV, or −17 for Cd 4d. A shell may have gaps between its marks, so its centre is a mean and needn't be a level. Weight in a distant band can pull a mark far out, and the centre too.", "The shares of the highest filled and the lowest empty state are means over any states that are degenerate with them. Those within 0.3 eV can differ, since a flatter band nearby can outweigh that state.", "The rest of the states lies in shells that aren't named, such as most elements' outer s, or in no orbital, as between the atoms. Most metals' empty p shells aren't projected on, so their neighbours' counts and shares take in part of that weight.", "The remaining notes are on the crystal's structure and ground state.", "The gap in r²SCAN+rVV10 is typically 20 to 30% too narrow, by our tests."], "caution": "Some of these results are doubtful; see the notes after them.", "structure": {"cell": {"a": 9.07, "b": 18.786, "c": 8.428, "beta": 112.75}, "sites": [["Cd", "4a", -0.0017, 0.1322, -0.0008], ["C", "4a", 0.004, 0.016, 0.698], ["C", "4a", 0.0082, 0.4379, 0.8308], ["C", "4a", 0.1598, 0.4375, 0.7918], ["C", "4a", 0.2819, 0.4856, 0.9174], ["C", "4a", 0.2849, 0.2345, 0.2862], ["C", "4a", 0.3125, 0.1751, 0.7201], ["C", "4a", 0.3298, 0.226, 0.5908], ["C", "4a", 0.4639, 0.1717, 0.8841], ["O", "4a", 0.2794, 0.4494, 0.3948], ["O", "4a", 0.3755, 0.2878, 0.6294], ["N", "4a", 0.0501, 0.0518, 0.2111], ["N", "4a", 0.0896, 0.0517, 0.8418], ["N", "4a", 0.1693, 0.057, 0.3674], ["N", "4a", 0.1927, 0.0037, 0.9452], ["N", "4a", 0.2082, 0.2095, 0.1264], ["N", "4a", 0.2292, 0.2587, 0.0212], ["N", "4a", 0.2892, 0.1985, 0.4297], ["N", "4a", 0.3156, 0.3099, 0.1131], ["N", "4a", 0.3533, 0.2966, 0.2813], ["N", "4a", 0.388, 0.4522, 0.0589], ["H", "4a", -0.0037, 0.2753, 0.4395], ["H", "4a", 0.0641, 0.3508, 0.3596], ["H", "4a", 0.0322, 0.4162, 0.9587], ["H", "4a", 0.1335, 0.4588, 0.6631], ["H", "4a", 0.2063, 0.3835, 0.7978], ["H", "4a", 0.2142, 0.1956, 0.752], ["H", "4a", 0.2785, 0.1224, 0.6636], ["H", "4a", 0.2497, 0.1462, 0.4113], ["H", "4a", 0.3706, 0.3982, 0.0701], ["H", "4a", 0.4423, 0.138, 0.9783], ["H", "4a", 0.4151, 0.094, 0.236], ["H", "4a", 0.4618, 0.0082, 0.3244]], "relaxed_in": "r²SCAN+rVV10", "starting_structure": "a measured one from the Crystallography Open Database"}, "values": {"filled_shells": {"Cd 4d": {"electrons_per_atom": 10.0, "centre_eV": -6.07, "lower_mark_eV": -7.1, "upper_mark_eV": -4.1}, "C 2p": {"electrons_per_atom": 2.6, "centre_eV": -4.53, "lower_mark_eV": -9.4, "upper_mark_eV": -1.8}, "O 2p": {"electrons_per_atom": 4.7, "centre_eV": -2.97, "lower_mark_eV": -6.9, "upper_mark_eV": -0.3}, "N 2p": {"electrons_per_atom": 3.5, "centre_eV": -4.27, "lower_mark_eV": -10.1, "upper_mark_eV": -0.6}, "H 1s": {"electrons_per_atom": 0.7, "centre_eV": -4.78, "lower_mark_eV": -10.0, "upper_mark_eV": -2.2}}, "shares_within_0.3_eV_of_the_valence_band_top_percent": {"N 2p": 63, "O 2p": 21, "C 2p": 11, "Cd 4d": 2, "H 1s": 1, "the rest": 3}, "shares_within_0.3_eV_of_the_conduction_band_bottom_percent": {"C 2p": 45, "N 2p": 31, "O 2p": 15, "H 1s": 3, "the rest": 7}, "shares_of_the_highest_filled_state_percent": {"N 2p": 69, "O 2p": 17, "C 2p": 11, "Cd 4d": 1, "the rest": 2}, "shares_of_the_lowest_empty_state_percent": {"C 2p": 40, "N 2p": 37, "O 2p": 13, "H 1s": 3, "the rest": 7}}, "ground_state": {"method": "r²SCAN+rVV10", "program": "our DFT code", "energy_above_hull_meV_per_atom": 193, "magnetic_order": "none"}, "notes_on_the_results": {"notes": ["What a shell has below the lowest energy that is counted, as in the 2s bands of N, O and F, is left out, so its count can be short. That limit may run through a band here, so the marks and centres of N 2p may depend on it.", "The remaining notes are on the crystal's structure and ground state.", "Its volume ends 6% smaller than in the measured structure from which it began."]}, "run_times": {"this_property": ["Our DFT code, r²SCAN+rVV10 single point with density of states (66 atoms, 4×4×4 k-mesh, 448-point k-mesh for the density of states): 5.2 min on 16 vCPUs (AMD EPYC)."]}}